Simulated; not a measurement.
{"formula": "RhSeI", "space_group": "P2_1/m", "property": "relaxed structure and formation energy", "method": {"name": "r²SCAN+rVV10", "program": "our DFT code", "known_error": "On layered crystals in our tests, it missed measured formation enthalpies by 0.08 eV per atom and volumes by 1.9% on average. Its competing phases and elements may have used any of our builds. Put on one zero, their energies agreed within 0.13 meV per atom in nine of ten, but about one magnetic run in fifty ended in another state."}, "notes": ["A learned potential took the relaxation's first steps, and DFT finished it. No distortion of lower symmetry was looked for, except any that an order of spins or orbitals brings, so the crystal may be unstable against one.", "The values with spin–orbit coupling rest on a further run, with no atom moved. All the others leave it out. In our tests on six compounds, our DFT code and VASP differed by 0.01 eV per atom on average in the coupling's effect on the formation energy.", "The hull is built from a list of measured and predicted phases of these elements, in the same method. Most of those were relaxed by a learned potential and then loosely by DFT, which in a few left the potential's cell as it was.", "In our tests the cohesive energies of 22 transition metals missed by 0.4 eV per atom on average, and a compound carries its elements' errors in proportion.", "The formation energy is relative to fcc Rh, trigonal Se and solid I₂."], "caution": "Some of these results are doubtful; see the notes after them.", "structure": {"cell": {"a": 6.24, "b": 3.706, "c": 6.681, "beta": 94.37}, "sites": [["Rh", "2e", 0.0079, 0.25, 0.2337], ["Se", "2e", 0.7972, 0.25, 0.9125], ["I", "2e", 0.2486, 0.25, 0.5996]], "relaxed_in": "r²SCAN+rVV10", "before_relaxation": {"source": "a calculated one from the Alexandria database", "space_group": "P2_1/m", "cell": {"a": 6.771, "b": 3.749, "c": 6.778, "beta": 96.3}, "sites": [["Rh", "2e", 0.0043, 0.25, 0.2344], ["Se", "2e", 0.8157, 0.25, 0.9046], ["I", "2e", 0.2315, 0.25, 0.6033]]}}, "values": {"formation_energy_eV_per_atom": -0.421, "energy_above_hull_meV_per_atom": 27, "cohesive_energy_eV_per_atom": 3.75, "band_gap_eV": 0.88, "gap_is_direct": false, "least_direct_gap_eV": 1.0, "density_g_per_cm3": 6.66, "volume_Å3_per_atom": 25.68, "magnetic_order": "none", "formation_energy_with_spin_orbit_eV_per_atom": -0.41, "band_gap_with_spin_orbit_eV": 0.82, "least_direct_gap_with_spin_orbit_eV": 0.93, "dimensions_of_bonding": 2, "is_polar": false, "nearest_neighbours_Å": {"Rh–Se": 2.43, "Rh–I": 2.74}, "neighbours": {"Rh": "3 Se (1 at 2.43 and 2 at 2.46 Å) and 3 I (2 at 2.74 and 1 at 2.77 Å) [RhSe₃I₃ octahedron, angles 84 to 98°]", "Se": "3 Rh (1 at 2.43 and 2 at 2.46 Å)", "I": "3 Rh (2 at 2.74 and 1 at 2.77 Å)"}, "shortest_distances_of_other_pairs_Å": {"Rh–Rh": 3.63}, "lowest_mixture_of_other_formulas": [{"formula": "Rh2Se3", "space_group": "Pbcn", "share_of_atoms": 0.556, "formation_energy_eV_per_atom": -0.523, "structure_is_from": "the Materials Project"}, {"formula": "RhI3", "space_group": "C2/m", "share_of_atoms": 0.444, "formation_energy_eV_per_atom": -0.356, "structure_is_from": "the Materials Project"}], "energy_above_that_mixture_meV_per_atom": 27}, "notes_on_the_results": {"notes": ["Through its 3 Se and 3 I, Rh shares edges with 6 Rh.", "The strongest bonds, judged by their lengths, form layers, and the shortest contact between those is Se–I at 3.87 Å.", "Another structure of this formula, one from our own calculations in space group F-43m, lies 24 meV per atom below the crystal. That structure has a formation energy of −0.445 eV per atom and 26.4 Å³ per atom, and is listed with 12 atoms in its primitive cell. On its own mesh of k-points, that structure's gap is 1.3 eV in r²SCAN+rVV10.", "No moments survive from a start with parallel spins.", "The band gap is indirect, from a point near k = (0, 0.13, 0.5) to a point near k = (0.29, 0, −0.47). The least direct gap lies at a point near k = (0.29, 0, −0.51). Here k is in the reciprocal axes of the conventional cell.", "In our tests on compounds of Rh, Ir, Pd, Pt or Au with oxygen or a halogen, so narrow a gap in r²SCAN+rVV10 was typically 45 to 65% narrower than HSE06's, which may itself be too wide."]}, "run_times": {"relaxation_and_ground_state": ["The learned potential PET-MAD, first guess at the structure, which DFT may not use (6 atoms): 11 s on 4 vCPUs (AMD EPYC).", "Our DFT code, r²SCAN+rVV10 single point, 3 runs (6 atoms): from 9 s (80 k-points) to 18 s (288 k-points) on 4 vCPUs (Intel Xeon), summing to 41 s.", "Our DFT code, r²SCAN+rVV10 relaxation (6 atoms, 54 k-points, 7 steps): 12 s on 4 vCPUs (Intel Xeon).", "Our DFT code, r²SCAN+rVV10 relaxation, 2 runs (6 atoms): 6 s (120 k-points, 6 steps) and 20 s (252 k-points, 5 steps) on 16 vCPUs.", "Our DFT code, r²SCAN+rVV10 single point with band energies (6 atoms, 150 k-points, bands at 230 k-points): 9 s on 16 vCPUs (Intel Xeon).", "Our DFT code, r²SCAN+rVV10 single point with band energies, 2 runs (6 atoms, 150 k-points): 15 s (bands at 70 k-points) and 15 s (bands at 59 k-points) on 4 vCPUs (Intel Xeon).", "Our DFT code, r²SCAN+rVV10+SOC single point with band energies (6 atoms, 80 k-points, bands at 17 k-points): 8 s on 16 vCPUs (Intel Xeon).", "Together these used 18 vCPU-minutes."]}}